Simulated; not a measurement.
{"step": "WF6* → WF5* + F*", "covered_by": "I*, 6 in the cell, or 4.8 a nm²", "face": "tetragonal WSi₂(112)", "about": "Part of a network of reactions for the thermal atomic layer deposition of WSi2 on itself. The slab was cut from the crystal at rev-vdW-DF2's lattice (a = 3.226, c = 7.858 Å), and is 8.4 Å thick, with its lowest 57% of atoms held and Si outermost. In rev-vdW-DF2 it had the lowest surface energy of 19 endings of 9 low-index faces that aren't polar, each in its smallest cell, at chemical potentials midway between those of the film's equilibria with its two neighbouring solids. In rev-vdW-DF2's tests of this slab with Cl, CO and an adatom, a finer k-mesh than the energies' moved an energy of adsorption by up to 0.005 eV (0.3%), a wider cell (where the site was the same) by 0.04 eV (2.4%), and more held layers by 0.09 eV (5.5%), where the percentages are of those energies' mean size. Its outer atoms shift off their symmetric places, in patterns that lie within 0.02 eV a cell of one another. The film is taken to be this form of the crystal, though it may grow in another, or be amorphous.", "method": "Plane-wave PAW DFT in our DFT code. rev-vdW-DF2 made the structures and vibrations, from starts that learned potentials proposed, and r²SCAN+rVV10, optB88-vdW and RPBE are single points on those structures. optB88-vdW is close kin to rev-vdW-DF2, so their agreement shows little. RPBE has no dispersion, so it binds large fragments too weakly, to the slab and to each other. A star marks what is adsorbed. Energies are electronic, with no zero-point energy unless they say so. PET-MAD ran with D3 dispersion. The slab is W24Si60, with its lowest 48 atoms held, in a cell of 1.24 nm² by 30 Å, with a dipole correction. Its k-mesh is 2×2 shifted for structures and 3×3 for energies, which are extrapolated from a Gaussian smearing of 0.2 eV. Each energy had a search for lower electronic states. rev-vdW-DF2's also tested for a magnet, and the other methods have spin only where it found one. In a bond or a structure the slab's atoms are marked (s) and the layer's (l), and z is from the slab's highest atom under the layer alone. Atoms count as bonded within 1.22 times the sum of their covalent radii plus 0.1 Å, and hollows of different stacking aren't told apart. Wavenumbers are with the slab held still, so by the reduced mass the stretch of a bond to one of its atoms is too low, by up to about half where that atom is much the lighter. The layer is held still too, so the stretch of a heavy atom's bond to one of its light atoms can be several times too low. The layer's copies are spectators, and whatever the equation names is added to them. Every structure has that same count, which stay whole on the slab but are arranged anew, and its energy is taken against the layer alone, as its own search arranged it, which needn't be the lowest way. What is added can squeeze the spectators into the rest of a small cell, which can cost more than on a wide face at this coverage. Only a metal atom that is added, bare or in a complex, may bond to spectators, and not if one of its ligands is their like. Any other bond to one counts as another species, and so as another step. Whether such a layer would form, or last at a process's temperature, isn't tested here. Each reactant and product is at its lowest found, in a cell of its own with the whole layer. But WF6* was sought by landing the free molecule, so a lower form may lie behind a barrier. A path may pass through such a form, and the values still count from the given one.", "the_layer_alone_in_rev-vdW-DF2": {"copies_by_their_bonds": {"I to 1 Si": 6}}, "search": "The learned potential PET-MAD began 18 scans and 40 guesses with the bonds half made, tried tops in 64 further arrangements of the spectators, and refined the lowest. DFT tried 1 of its lowest paths, and a lower one may exist. Moves between sites, of the spectators too, are taken to be faster than the step.", "known_errors": ["Against 15 barriers of small molecules on Ru, Rh, Ir and NiAl, derived from measurements (three are those of functionals that match molecular beams, one of them RPBE), the mean absolute error was 0.41 eV (46% of the mean size) in rev-vdW-DF2, 0.50 (55%) in r²SCAN+rVV10, 0.35 (39%) in optB88-vdW and 0.16 (18%) in RPBE. On average rev-vdW-DF2 put the 7 from the gas 0.56 eV (77%) too low, the 5 splittings on the surface 0.29 eV (31%) too low and the 3 recombinations 0.28 eV (22%) too high. In rev-vdW-DF2, 29 differences between them of over 0.2 eV (0.87 on average) were 58% off, and 86% had the right sign. So rev-vdW-DF2 missed our pass mark (0.2 eV and 25%, with differences under 50% off and 85% right in sign). RPBE met it. Trends between faces are barely tested. No measured case had a halogen, a precursor or a large ligand, or was on Mo or a silicide.", "In all 26 whole reactions that were checked against tabulated enthalpies (of metal halides, carbonyls and RuO₄), all four methods put the way from the gaseous precursor to the film too far uphill, by a mean 1.6 to 1.9 eV a molecule (47% to 57% of the mean size). Their spread doesn't show this error, and how it's shared among the steps is unknown.", "That check is of clean faces. Among spectators only two values were checked, water's binding among O on Ru and CO's barrier to burning among O on Rh (with 0.44 of a layer, against the measured 0.5), and the mean absolute error was 0.18 eV (20% of the mean size) in rev-vdW-DF2, 0.33 (37%) in r²SCAN+rVV10, 0.18 (21%) in optB88-vdW and 0.27 (30%) in RPBE. These are too few for a pass.", "A lower arrangement may exist. A fragment that is no step's reactant has seldom had such a start.", "Of 161 random states and tops on covered faces, a search twice as long from another seed found one lower by over 0.1 eV for 29 (18%), by 1.12 eV at most, and only a higher one for 25. It found one for 1 of the 2 that had none.", "In 14 random cases with no spin in the narrower cells, VASP's r²SCAN+rVV10 gave the saddles' heights over their two ends within 0.008 eV of this program's on average (1.0% of their mean size), and 0.04 eV at worst."], "outcome": "On the lowest proposed path DFT found no saddle, and its start relaxed straight to the products. The top is no stationary point: DFT relaxed it with its reacting coordinates held where PET-MAD's path was highest, and with springs on any other bond within the adsorbate that was about to part.", "top_above_the_reactants_eV": {"covered": {"r²SCAN+rVV10": 0.64, "optB88-vdW": 0.72, "RPBE": 1.61}, "clean": {"rev-vdW-DF2": 0.08, "r²SCAN+rVV10": 0.08, "optB88-vdW": 0.11, "RPBE": 0.29}}, "top_above_the_free_molecule_eV": {"covered": {"r²SCAN+rVV10": 0.36, "optB88-vdW": 0.39, "RPBE": 1.74, "signs": "agree"}, "clean": {"rev-vdW-DF2": -0.89, "r²SCAN+rVV10": -1.36, "optB88-vdW": -1.02, "RPBE": 0.02}}, "rates": {"about": "By transition-state theory, at kT/h over the highest in free energy of the top and the two sides, with no tunnelling, diffusion or count of equivalent paths. Where two fragments meet, a constant is per site, and is to be multiplied by both coverages. The adsorbate's atoms vibrate harmonically on a rigid slab, with imaginary modes and those under 50 cm⁻¹ raised to that, which understates the entropy of what is loosely bound. They leave out the layer's own vibrations and the entropy of its arrangements. The products apart have no energy here, so no rise to them is counted.", "°C": [200, 300, 400], "forward": {"rev-vdW-DF2_zero_point_change_to_the_top_eV": -0.01, "rev-vdW-DF2_prefactor_over_the_top_at_300_°C_per_s": "5.1e+11", "log10_rate_constant_per_s": {"rev-vdW-DF2": [3.3, 4.8, 5.8], "r²SCAN+rVV10": [5.0, 6.2, 7.0], "optB88-vdW": [4.1, 5.4, 6.4], "RPBE": [-5.3, -2.3, -0.2], "range": [10.3, 8.5, 7.2], "range_without_RPBE": [1.7, 1.4, 1.2]}}, "from_the_gas": {"about": "Of an ideal gas that is trapped at every collision, and then either leaves or takes this step, on 15 sites a nm². It assumes a free way to where the path begins, which may be a ready hole in the layer, so the real chance may be orders of magnitude lower.", "collisions_per_site_and_s_at_10_Pa": [4700.0, 4300.0, 3900.0], "log10_chance_per_collision_if_the_way_in_is_free": {"rev-vdW-DF2": [-10.2, -9.0, -8.0], "r²SCAN+rVV10": [-8.0, -7.1, -6.5], "optB88-vdW": [-8.3, -7.4, -6.7], "RPBE": [-22.7, -19.3, -16.8], "range": [14.7, 12.2, 10.3], "range_without_RPBE": [2.2, 1.9, 1.5]}}}, "in_rev-vdW-DF2": {"apart": {"WF6*": "it lies clear of the slab"}, "along_the_path": {"top": {"eV_against_the_top_on_the_structures_mesh": 0.0, "parting_W1–F2_Å": 3.16, "bonded": "F to 1 Si; W to a spectator's I"}, "after": {"eV_against_the_top_on_the_structures_mesh": -0.33, "parting_W1–F2_Å": 3.68, "bonded": "F to 1 Si; W to a spectator's I"}}, "at_the_top": {"bonds_to_the_slab_Å": {"F2–Si(s)": [1.64]}, "own_bonds_Å": {"W1–F3": 1.87, "W1–F4": 1.87, "W1–F5": 1.86, "W1–F6": 1.87, "W1–F7": 1.87}, "bader_charge_e": -0.9, "bader_charges_e": {"W1": 2.92, "F2": -0.88, "F3": -0.62, "F4": -0.59, "F5": -0.58, "F7": -0.58}, "work_function_eV": {"the_layer_alone": 5.3, "with_it": 5.42}, "moment_of_the_cell_μB": 0.47, "wavenumbers_cm-1": "36i 24 33 50 72 120 128 154 171 190 218 238 256 303 347 577 590 612 648 656 662", "to_the_nearest_spectators_Å": ["W1–I(l) 2.86", "F7–I(l) 3.31", "F2–I(l) 3.60"], "structure_Å": "W1 0.00 0.00 3.92; F2 1.53 -1.42 1.54; F3 -0.34 0.87 2.30; F4 -1.37 -0.19 5.18; F5 0.70 -1.58 4.63; F6 0.00 1.71 4.67; F7 1.83 0.31 3.69; Si(s) 1.96 -1.21 -0.02; I(l) -1.71 -1.87 2.60; I(l) 2.42 2.75 1.54; I(l) 5.00 -1.55 2.50"}}, "notes": ["WF6* is bound differently on the clean face (F to 1 Si (×2)), so the two faces' values are of unlike states.", "On the clean face, the saddle's mode hardly changes the reacting W–F distance, so it's mainly another motion, such as a turn, a slide or an approach to the slab.", "In RPBE the reactant lies above the free molecule at this structure, so barriers and rates from that state mean little there."], "notes_on_the_results": {"doubts": ["The top, with the layer, moves an atom of the slab by about 0.88 Å, so it doesn't simply lie on the face as that was cut."]}, "run_times": ["a search for a fragment's layers with the learned potential PET-MAD (102 atoms): 2,948 s on 16 vCPUs (AMD EPYC).", "anneals by molecular dynamics, and relaxations with a learned potential, and not DFT (90 atoms): 122 s on one shared H100.", "relaxations with a learned potential, and not DFT (90 atoms): 1 s on one shared H100.", "rev-vdW-DF2 relaxation of a slab in our DFT code, 4 runs (90 atoms): 85 to 126 s each on 16 vCPUs (AMD EPYC).", "rev-vdW-DF2 single point on a slab in our DFT code, with a search for lower electronic states, 4 runs (90 to 97 atoms): 22 to 386 s each on 16 vCPUs (AMD EPYC, Intel Xeon).", "a search for a fragment's poses with the learned potential PET-MAD (91 atoms): 800 s on 16 vCPUs (AMD EPYC).", "a search for a step's saddles with the learned potential PET-MAD, 2 runs (91 to 97 atoms): 2,045 to 3,048 s each on 16 vCPUs (AMD EPYC, Intel Xeon).", "a search for a fragment's poses among spectators with the learned potential PET-MAD (97 atoms): 309 s on 16 vCPUs (Intel Xeon).", "rev-vdW-DF2 search for a saddle and its ends in our DFT code, with the learned potential PET-MAD choosing the steps (97 atoms): 1,367 s on 16 vCPUs (AMD EPYC).", "r²SCAN+rVV10 single point on a slab in our DFT code, with a search for lower electronic states, 2 runs (90 to 97 atoms): 190 to 605 s each on 16 vCPUs (AMD EPYC).", "optB88-vdW single point on a slab in our DFT code, with a search for lower electronic states, 2 runs (90 to 97 atoms): 42 to 255 s each on 16 vCPUs (AMD EPYC).", "RPBE single point on a slab in our DFT code, with a search for lower electronic states, 2 runs (90 to 97 atoms): 46 to 297 s each on 16 vCPUs (AMD EPYC, Intel Xeon).", "rev-vdW-DF2 force constants of an adsorbate by finite differences in our DFT code, 2 runs (97 atoms): 538 to 685 s each on 16 vCPUs (AMD EPYC)."]}